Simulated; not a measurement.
{"case": "Sc in place of Ga or In at the interface of In₀.₂₅Ga₀.₇₅As on GaAs(001)", "method": "The results below are calculated by density functional theory, and not measured. Each follows the name of its functional. The learned potential PET-MAD relaxed 109 starting structures. From its lowest and displacements of the best, r²SCAN in our DFT code (PAW, 500 eV, Gaussian smearing of 0.1 eV) relaxed 22 to 0.02 eV/Å on a shifted 3×3 k-mesh, and gave the listed sites' values on 7×7. The cell keeps the clean superlattice's size. HSE06, also in our DFT code, ran on the whole cell at r²SCAN's structures. Its value is its difference from r²SCAN on 2×2, added to r²SCAN's. Taking that on 2×2 with another shift instead moves the energies and shifts that are given by up to 0.01 eV. Band edges are the bulk crystal's in the same functional, placed in the cell by the potential at its atoms. For the lower density, only each region's lowest site, and any undistorted rival of a distorted one, were relaxed again by r²SCAN in a wider cell, with spin where they had it and values on 4×4. The meshes leave a change of under about 0.03 eV between the densities unresolved. A site has spin only where a moment is given. Nothing has spin–orbit coupling.", "check_against_measurements": "Eight partition energies, of B, P and As between Si or Ge and SiGe and of Be and Zn at junctions on GaAs and InP, were compared with values worked out from measured concentrations, after scaling to the measured alloy where that differed. r²SCAN had the preferred side right in all eight and missed them by 0.05 eV (root mean square), and HSE06 by 0.07 eV, against 0.12 eV for guessing no preference. Arsenic was tested only against Ge, and the values on Si are means over two ordered alloys, of which that with 25% Ge gave P no preference. No measurement tested the segregation energies to the interface itself, the shifts, the offsets, any interstitial, any other dopant or host, or any other sort of junction.", "numerical_checks": "In 13 cases at such junctions, r²SCAN single points in VASP came within 0.02 eV of our DFT code's for one segregation energy each and any shift, and a finer k-mesh moved those by up to 0.02 eV. A longer search found no lower site for that energy. In eight more, with Li, Na, Cu, Br, Tl, Pb, Sc and Cd, r²SCAN in VASP came within 0.03 eV.", "limits": "This is one ordered interface at 0 K, with one dopant atom in each cell. It has no steps, dislocations, vacancies, clusters or second phases, which can dominate a real sample, and nothing tests whether so much of the dopant would dissolve.", "interface": "Calculated figures here are r²SCAN's, unless another method is named. The cell is a coherent (001) superlattice of 28 Å of GaAs and 29 Å of In₀.₂₅Ga₀.₇₅As, in the zinc-blende structure, at r²SCAN's lattice constant of GaAs (a = 5.667 Å). The In₀.₂₅Ga₀.₇₅As is compressed by 2.0% in the plane. The In₀.₂₅Ga₀.₇₅As is an ordered stand-in for the random alloy, in which every As has one In and three Ga neighbours. Its cation planes are alternately half In and pure Ga, and the boundary is taken at the plane of Ga before the first with In. The atoms and the period were relaxed in r²SCAN from the ideal lattice's sites. No intermixed or stepped interface was tried, and there are no dislocations.", "definitions": "The segregation energy is that of the cell with Sc on the lowest site found at the interface, less that with it on the lowest found in one side's interior, both in place of Ga or In. It is negative where the dopant prefers the interface, which reaches from about 3.5 Å under the boundary to 3.7 Å over it. The boundary is the height at which GaAs, below, meets In₀.₂₅Ga₀.₇₅As. The energies in sites count from that lowest site at the interface. Every cell is neutral and has one dopant, so in an interior too the dopants form a sheet. Its carriers can pass to the other side, 1 to 2 nm away, so that reference isn't a bulk crystal's at a set Fermi level. The shift is the rise that the dopant gives to the bands of In₀.₂₅Ga₀.₇₅As against those of GaAs, from the electrostatic potential at each side's deep atoms, followed along its slope to the boundary. Only one of the cell's two interfaces is doped. An offset is the edge of In₀.₂₅Ga₀.₇₅As less that of GaAs. Sites that replace different atoms are compared at the chemical potentials that the crystals GaAs and InGa₃As₄ set. It wasn't tried in place of As or as an interstitial, where it may lie lower.", "dopant_density_in_1e14_per_cm2": 1.56, "segregation_energy_eV": {"from the interior of GaAs": {"r2SCAN": -0.28, "HSE06": -0.26}, "from the interior of In₀.₂₅Ga₀.₇₅As": {"r2SCAN": 0.05, "HSE06": 0.05}}, "band_offset_shift_eV": {"r2SCAN": 0.01, "HSE06": 0.01}, "lowest_site_at_the_interface": {"relaxed_in": "r2SCAN", "place": "the second atomic layer of In₀.₂₅Ga₀.₇₅As", "sort": "in place of Ga", "height_over_the_boundary_A": 3.0, "neighbours": "4 As at 2.59 Å", "replaces_atom": 87}, "partition_energy_eV": {"inside In₀.₂₅Ga₀.₇₅As less inside GaAs": {"r2SCAN": -0.33, "HSE06": -0.31}}, "band_offsets_eV": {"r2SCAN": {"clean": {"valence": 0.11, "conduction": -0.23}, "doped": {"valence": 0.12, "conduction": -0.22}}, "HSE06": {"clean": {"valence": 0.12, "conduction": -0.24}, "doped": {"valence": 0.13, "conduction": -0.23}}}, "at_a_lower_density_in_r2SCAN": {"dopant_density_in_1e14_per_cm2": 0.78, "segregation_energy_eV": {"from the interior of GaAs": -0.24, "from the interior of In₀.₂₅Ga₀.₇₅As": 0.05}, "band_offset_shift_eV": 0.0, "neighbours_at_the_interface": "4 As at 2.59 Å"}, "sites": [{"relaxed_in": "r2SCAN", "place": "the interior of GaAs", "sort": "in place of Ga", "height_over_the_boundary_A": -14.2, "neighbours": "4 As at 2.58 Å", "replaces_atom": 37, "counts_as_the_interface": false, "energy_eV": {"r2SCAN": 0.28, "HSE06": 0.26}}, {"relaxed_in": "r2SCAN", "place": "the seventh atomic layer of GaAs", "sort": "in place of Ga", "height_over_the_boundary_A": -8.5, "neighbours": "4 As at 2.58 to 2.59 Å", "replaces_atom": 55, "counts_as_the_interface": false, "energy_eV": {"r2SCAN": 0.28}}, {"relaxed_in": "r2SCAN", "place": "the third atomic layer of GaAs", "sort": "in place of Ga", "height_over_the_boundary_A": -2.8, "neighbours": "4 As at 2.59 Å", "replaces_atom": 71, "counts_as_the_interface": true, "energy_eV": {"r2SCAN": 0.24}, "band_offset_shift_eV": {"r2SCAN": 0.0}}, {"relaxed_in": "r2SCAN", "place": "the first atomic layer of GaAs", "sort": "in place of Ga", "height_over_the_boundary_A": 0.0, "neighbours": "4 As at 2.58 to 2.59 Å", "replaces_atom": 77, "counts_as_the_interface": true, "energy_eV": {"r2SCAN": 0.2}, "band_offset_shift_eV": {"r2SCAN": -0.01}}, {"relaxed_in": "r2SCAN", "place": "the second atomic layer of In₀.₂₅Ga₀.₇₅As", "sort": "in place of In", "height_over_the_boundary_A": 2.9, "neighbours": "4 As at 2.58 to 2.59 Å", "replaces_atom": 85, "counts_as_the_interface": true, "energy_eV": {"r2SCAN": 0.3}, "band_offset_shift_eV": {"r2SCAN": 0.0}}, {"relaxed_in": "r2SCAN", "place": "the second atomic layer of In₀.₂₅Ga₀.₇₅As", "sort": "in place of Ga", "height_over_the_boundary_A": 3.0, "neighbours": "4 As at 2.59 Å", "replaces_atom": 87, "counts_as_the_interface": true, "energy_eV": {"r2SCAN": 0.0, "HSE06": 0.0}, "band_offset_shift_eV": {"r2SCAN": 0.01, "HSE06": 0.01}}, {"relaxed_in": "r2SCAN", "place": "the interior of In₀.₂₅Ga₀.₇₅As", "sort": "in place of Ga", "height_over_the_boundary_A": 14.7, "neighbours": "4 As at 2.60 Å", "replaces_atom": 119, "counts_as_the_interface": false, "energy_eV": {"r2SCAN": -0.05, "HSE06": -0.05}}], "change_in_an_electrons_potential_energy": {"about": "In r²SCAN, with the dopant on that lowest site: the median over the other atoms in slices of 4 Å, against the deep atoms of GaAs.", "height_over_the_boundary_A": [-26, -22, -18, -14, -10, -6, -2, 1, 6, 10, 14, 18, 22, 26, 29], "eV": [0.0, 0.0, 0.0, 0.0, 0.0, 0.0, 0.0, 0.0, 0.0, 0.0, 0.0, 0.0, 0.0, 0.0, 0.0]}, "structures": {"about": "Cartesian positions in Å, both relaxed in r²SCAN. The doped one has the lowest site at the interface, and began from PET-MAD's relaxed structure. Atoms count from 1.", "cell": [[8.0147, 0.0, 0.0], [0.0, 8.0147, 0.0], [0.0, 0.0, 57.7388]], "boundary_z": 27.62, "clean": ["As 4.007 2.028 0.699", "As -0.001 6.035 0.699", "As 4.007 5.987 0.699", "As -0.001 1.980 0.699", "Ga -0.001 0.000 2.137", "Ga 4.007 4.008 2.137", "Ga 4.007 0.000 2.095", "Ga -0.001 4.007 2.095", "As 2.012 0.000 3.533", "As 6.020 4.007 3.533", "As 6.001 0.000 3.533", "As 1.994 4.007 3.533", "Ga 2.003 2.004 4.950", "Ga 6.010 6.011 4.950", "Ga 2.003 6.011 4.950", "Ga 6.011 2.004 4.950", "As 4.007 2.006 6.367", "As 0.000 6.014 6.367", "As 4.007 6.008 6.367", "As 0.000 2.001 6.367", "Ga 0.000 0.000 7.786", "Ga 4.007 4.007 7.786", "Ga 4.007 0.000 7.781", "Ga -0.001 4.007 7.781", "As 2.004 0.000 9.200", "As 6.011 4.007 9.201", "As 6.010 0.000 9.201", "As 2.002 4.007 9.201", "Ga 2.003 2.003 10.618", "Ga 6.010 6.011 10.617", "Ga 2.003 6.011 10.617", "Ga 6.011 2.004 10.618", "As 4.007 2.003 12.034", "As 0.000 6.011 12.034", "As 4.007 6.010 12.034", "As 0.000 2.003 12.034", "Ga 0.000 0.000 13.451", "Ga 4.007 4.007 13.451", "Ga 4.007 -0.001 13.451", "Ga 0.000 4.007 13.451", "As 2.003 -0.001 14.868", "As 6.010 4.007 14.868", "As 6.011 0.000 14.868", "As 2.004 4.007 14.868", "Ga 2.003 2.003 16.285", "Ga 6.011 6.011 16.285", "Ga 2.003 6.010 16.285", "Ga 6.011 2.003 16.285", "As 4.007 2.002 17.702", "As 0.000 6.009 17.702", "As 4.007 6.011 17.702", "As 0.000 2.004 17.702", "Ga 0.000 -0.001 19.116", "Ga 4.007 4.007 19.117", "Ga 4.007 -0.001 19.121", "Ga 0.000 4.006 19.121", "As 2.001 -0.001 20.536", "As 6.008 4.007 20.536", "As 6.013 -0.001 20.536", "As 2.006 4.006 20.536", "Ga 2.003 2.003 21.953", "Ga 6.011 6.010 21.953", "Ga 2.003 6.010 21.952", "Ga 6.010 2.003 21.953", "As 4.007 1.994 23.369", "As -0.001 6.001 23.369", "As 4.007 6.020 23.369", "As -0.001 2.012 23.369", "Ga -0.001 -0.001 24.765", "Ga 4.007 4.007 24.765", "Ga 4.006 0.000 24.808", "Ga -0.001 4.007 24.808", "As 1.979 0.000 26.203", "As 5.986 4.007 26.203", "As 6.034 -0.001 26.203", "As 2.027 4.007 26.203", "Ga 2.003 2.003 27.622", "Ga 6.010 6.011 27.622", "Ga 2.002 6.011 27.622", "Ga 6.010 2.003 27.622", "As 4.006 1.900 29.031", "As -0.001 5.907 29.031", "As 4.006 6.116 29.031", "As -0.001 2.108 29.031", "In -0.002 0.000 30.529", "In 4.005 4.008 30.529", "Ga 4.006 0.001 30.583", "Ga -0.002 4.008 30.583", "As 2.067 0.001 32.084", "As 6.074 4.008 32.084", "As 5.945 0.001 32.084", "As 1.937 4.008 32.084", "Ga 2.002 2.005 33.498", "Ga 6.009 6.012 33.498", "Ga 2.002 6.012 33.497", "Ga 6.009 2.004 33.498", "As 4.006 1.923 34.911", "As -0.002 5.930 34.911", "As 4.005 6.093 34.911", "As -0.002 2.086 34.911", "In -0.001 0.001 36.434", "In 4.006 4.009 36.435", "Ga 4.006 0.001 36.441", "Ga -0.002 4.008 36.442", "As 2.079 0.001 37.966", "As 6.086 4.008 37.966", "As 5.934 0.001 37.965", "As 1.926 4.008 37.966", "Ga 2.003 2.005 39.379", "Ga 6.010 6.012 39.380", "Ga 2.002 6.012 39.379", "Ga 6.010 2.004 39.379", "As 4.006 1.927 40.793", "As -0.001 5.934 40.793", "As 4.006 6.090 40.793", "As -0.001 2.083 40.793", "In 0.000 0.001 42.320", "In 4.008 4.008 42.320", "Ga 4.007 0.001 42.320", "Ga 0.000 4.008 42.320", "As 2.081 0.001 43.848", "As 6.089 4.008 43.848", "As 5.933 0.001 43.847", "As 1.925 4.008 43.847", "Ga 2.003 2.005 45.261", "Ga 6.011 6.012 45.262", "Ga 2.003 6.012 45.261", "Ga 6.010 2.004 45.261", "As 4.007 1.928 46.675", "As 0.000 5.936 46.675", "As 4.007 6.088 46.675", "As 0.000 2.080 46.675", "In 0.000 0.001 48.206", "In 4.008 4.008 48.207", "Ga 4.007 0.001 48.199", "Ga 0.000 4.008 48.199", "As 2.085 0.001 49.730", "As 6.093 4.008 49.730", "As 5.930 0.000 49.729", "As 1.923 4.008 49.730", "Ga 2.004 2.004 51.143", "Ga 6.011 6.012 51.143", "Ga 2.004 6.011 51.143", "Ga 6.011 2.004 51.143", "As 4.007 1.939 52.557", "As 0.000 5.947 52.557", "As 4.007 6.076 52.557", "As 0.000 2.068 52.557", "In 0.000 0.000 54.111", "In 4.007 4.007 54.112", "Ga 4.007 0.000 54.058", "Ga 0.000 4.007 54.058", "As 2.108 0.000 55.610", "As 6.115 4.007 55.610", "As 5.906 0.000 55.609", "As 1.899 4.008 55.610", "Ga 2.003 2.004 57.019", "Ga 6.011 6.011 57.019", "Ga 2.003 6.011 57.019", "Ga 6.010 2.004 57.019"], "doped": ["As 3.996 2.047 0.670", "As -0.012 6.054 0.670", "As 3.996 6.006 0.670", "As -0.012 1.998 0.670", "Ga -0.012 0.019 2.105", "Ga 3.996 4.026 2.105", "Ga 3.996 0.019 2.060", "Ga -0.012 4.026 2.060", "As 2.002 0.019 3.496", "As 6.009 4.026 3.495", "As 5.989 0.019 3.496", "As 1.982 4.026 3.495", "Ga 1.992 2.023 4.908", "Ga 5.999 6.030 4.908", "Ga 1.992 6.030 4.908", "Ga 5.999 2.023 4.908", "As 3.995 2.025 6.321", "As -0.012 6.033 6.321", "As 3.995 6.027 6.321", "As -0.012 2.020 6.321", "Ga -0.012 0.019 7.737", "Ga 3.995 4.026 7.736", "Ga 3.995 0.019 7.731", "Ga -0.012 4.026 7.732", "As 1.993 0.019 9.147", "As 6.000 4.026 9.147", "As 5.998 0.019 9.147", "As 1.991 4.026 9.147", "Ga 1.992 2.022 10.560", "Ga 5.999 6.030 10.560", "Ga 1.992 6.030 10.560", "Ga 5.999 2.022 10.560", "As 3.995 2.022 11.973", "As -0.012 6.031 11.972", "As 3.995 6.030 11.973", "As -0.012 2.022 11.972", "Ga -0.012 0.019 13.385", "Ga 3.996 4.026 13.386", "Ga 3.995 0.019 13.387", "Ga -0.012 4.026 13.383", "As 1.991 0.019 14.800", "As 6.000 4.026 14.797", "As 6.000 0.019 14.800", "As 1.991 4.026 14.797", "Ga 1.990 2.024 16.211", "Ga 6.001 6.029 16.211", "Ga 1.990 6.029 16.211", "Ga 6.001 2.024 16.211", "As 3.995 2.024 17.621", "As -0.012 6.028 17.627", "As 3.996 6.028 17.621", "As -0.012 2.025 17.627", "Ga -0.012 0.019 19.037", "Ga 3.996 4.026 19.036", "Ga 3.996 0.019 19.030", "Ga -0.012 4.026 19.046", "As 1.996 0.019 20.445", "As 5.993 4.026 20.456", "As 5.995 0.019 20.445", "As 1.998 4.026 20.456", "Ga 1.999 2.017 21.863", "Ga 5.992 6.035 21.863", "Ga 1.999 6.035 21.863", "Ga 5.992 2.017 21.863", "As 3.996 2.009 23.290", "As -0.012 6.036 23.261", "As 3.995 6.044 23.291", "As -0.012 2.016 23.261", "Ga -0.011 0.018 24.680", "Ga 3.996 4.026 24.681", "Ga 3.996 0.019 24.738", "Ga -0.012 4.026 24.656", "As 1.961 0.019 26.129", "As 6.013 4.026 26.073", "As 6.031 0.018 26.129", "As 1.979 4.026 26.072", "Ga 1.963 2.053 27.516", "Ga 6.030 5.999 27.516", "Ga 1.961 5.999 27.516", "Ga 6.030 2.053 27.516", "As 3.996 1.976 28.856", "As -0.012 5.932 28.989", "As 3.996 6.076 28.857", "As -0.011 2.121 28.989", "In -0.008 0.019 30.531", "In 3.997 4.026 30.467", "Sc 3.996 0.019 30.554", "Ga -0.011 4.027 30.549", "As 1.994 0.020 32.200", "As 6.061 4.027 32.063", "As 6.001 0.020 32.197", "As 1.932 4.027 32.062", "Ga 1.960 2.056 33.541", "Ga 6.029 6.000 33.540", "Ga 1.961 5.999 33.540", "Ga 6.030 2.054 33.540", "As 3.995 1.950 34.921", "As -0.013 5.909 34.978", "As 3.995 6.104 34.921", "As -0.012 2.145 34.979", "In -0.011 0.019 36.445", "In 3.996 4.027 36.454", "Ga 3.996 0.020 36.448", "Ga -0.012 4.027 36.532", "As 2.070 0.019 37.977", "As 6.057 4.027 38.010", "As 5.922 0.019 37.977", "As 1.934 4.027 38.010", "Ga 1.997 2.015 39.403", "Ga 5.994 6.039 39.403", "Ga 1.998 6.039 39.403", "Ga 5.995 2.014 39.403", "As 3.996 1.937 40.817", "As -0.011 5.956 40.807", "As 3.996 6.116 40.818", "As -0.011 2.098 40.808", "In -0.011 0.019 42.335", "In 3.996 4.026 42.331", "Ga 3.996 0.020 42.346", "Ga -0.011 4.027 42.329", "As 2.068 0.020 43.863", "As 6.079 4.027 43.855", "As 5.925 0.020 43.863", "As 1.914 4.027 43.855", "Ga 1.992 2.025 45.269", "Ga 6.001 6.029 45.269", "Ga 1.992 6.029 45.269", "Ga 6.001 2.025 45.269", "As 3.997 1.948 46.677", "As -0.011 5.953 46.679", "As 3.997 6.105 46.678", "As -0.011 2.101 46.679", "In -0.011 0.019 48.205", "In 3.996 4.027 48.206", "Ga 3.996 0.020 48.197", "Ga -0.011 4.027 48.200", "As 2.074 0.019 49.724", "As 6.081 4.027 49.725", "As 5.918 0.019 49.724", "As 1.911 4.027 49.726", "Ga 1.992 2.022 51.134", "Ga 6.000 6.031 51.134", "Ga 1.993 6.031 51.134", "Ga 6.000 2.023 51.134", "As 3.996 1.959 52.544", "As -0.011 5.967 52.544", "As 3.996 6.094 52.544", "As -0.011 2.086 52.544", "In -0.012 0.019 54.096", "In 3.995 4.026 54.095", "Ga 3.996 0.019 54.040", "Ga -0.012 4.026 54.039", "As 2.097 0.019 55.588", "As 6.104 4.026 55.588", "As 5.894 0.019 55.589", "As 1.887 4.026 55.588", "Ga 1.992 2.023 56.994", "Ga 5.999 6.030 56.994", "Ga 1.992 6.030 56.994", "Ga 5.999 2.023 56.994"]}, "run_times": ["r²SCAN relaxation in our DFT code, 23 runs (160 atoms): 257 to 733 s each on 16 vCPUs (AMD EPYC).", "search of the dopant's sites with the learned potential PET-MAD (160 atoms): 271 s on 16 vCPUs (AMD EPYC).", "r²SCAN single point in our DFT code, 10 runs (2 to 160 atoms): 5 to 131 s each on 16 vCPUs (AMD EPYC).", "r²SCAN single point in our DFT code, 8 runs (160 atoms): 350 to 466 s each on 32 vCPUs (AMD EPYC, Intel Xeon).", "HSE06 single point in our DFT code, 8 runs (160 atoms): 178 to 228 s each on 32 vCPUs (AMD EPYC).", "r²SCAN relaxation in our DFT code, 4 runs (320 atoms): 176 to 506 s each on 32 vCPUs (AMD EPYC).", "r²SCAN single point in our DFT code, 4 runs (320 atoms): 369 to 582 s each on 60 vCPUs (Intel Xeon).", "r²SCAN band edges of a bulk crystal in our DFT code, 4 runs (2 to 8 atoms): 2 to 16 s each on 16 vCPUs (AMD EPYC).", "HSE06 band edges of a bulk crystal in our DFT code, 2 runs (2 to 8 atoms): 8 to 35 s each on 16 vCPUs (AMD EPYC)."]}